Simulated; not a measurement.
{"formula": "Na3OsO5", "space_group": "P3_121", "property": "relaxed structure and formation energy", "method": {"name": "r²SCAN", "program": "dft", "known_error": "On oxides and halides in our tests, it missed measured formation enthalpies by 0.07 eV per atom and volumes by 1% on average. Its competing phases and elements may have used any of our builds. Put on one zero, their energies agreed within 0.13 meV per atom in nine of ten, but about one magnetic run in fifty ended in another state."}, "notes": ["A learned potential took the relaxation's first steps, and DFT finished it. No distortion of lower symmetry was looked for, except any that an order of spins or orbitals brings, so the crystal may be unstable against one.", "The values with spin–orbit coupling rest on a further run, with no atom moved and the spins started along c. All the others leave it out.", "The hull is built from a list of measured and predicted phases of these elements, in the same method. Most of those were relaxed by a learned potential and then loosely by DFT, which in a few left the potential's cell as it was.", "In our tests the cohesive energies of 22 transition metals missed by 0.4 eV per atom on average, and a compound carries its elements' errors in proportion.", "A label such as Na1 counts that element's sites, in the structure's order.", "The formation energy is relative to bcc Na, hcp Os and O₂ molecules.", "Our list of phases has no other structure of this formula, so none was compared.", "Its gap is called direct or indirect in the zone of the magnetic cell, which is twice as large as the crystal's primitive cell and folds its bands.", "The magnetic orders were compared without spin–orbit coupling, which is strong on Os, and can change which is lowest.", "r²SCAN can choose the wrong magnetic order, or give one to a crystal that really has none."], "caution": "Some of these results are doubtful; see the notes after them.", "values": {"formation_energy_eV_per_atom": -1.554, "energy_above_hull_meV_per_atom": 0, "cohesive_energy_eV_per_atom": 4.39, "band_gap_eV": 0.7, "gap_is_direct": false, "least_direct_gap_eV": 0.73, "density_g_per_cm3": 4.8, "volume_Å3_per_atom": 13.03, "magnetic_order": "antiferromagnetic", "kind_of_order_is_decided_in_this_method": true, "net_moment_μB_per_formula_unit": 0.0, "formation_energy_with_spin_orbit_eV_per_atom": -1.556, "band_gap_with_spin_orbit_eV": 0.65, "dimensions_of_bonding": 3, "is_polar": false, "nearest_neighbours_Å": {"Os–O": 1.75, "Na–O": 2.3}, "neighbours": {"Na1": "6 O (4 at 2.30 and 2 at 2.72 Å)", "Na2": "8 O (6 at 2.30 to 2.71 and 2 at 3.12 to 3.21 Å) [1 more O at 3.35 Å]", "Os": "5 O (1 at 1.75, 2 at 1.82 and 2 at 1.86 Å)", "O1": "1 Os at 1.75 Å and 4 Na (2 at 2.42 and 2 at 2.72 Å)", "O2": "1 Os at 1.82 Å and 3 Na (2 at 2.30 and 1 at 2.37 Å)", "O3": "1 Os at 1.86 Å and 5 Na (4 at 2.30 to 2.71 and 1 at 3.12 Å)"}, "shortest_distances_of_other_pairs_Å": {"Na–Os": 3.16, "Na–Na": 3.21}, "lowest_mixture_of_other_formulas": [{"formula": "Na5OsO6", "space_group": "C2/m", "share_of_atoms": 0.444, "formation_energy_eV_per_atom": -1.619, "structure_is_from": "the Materials Project"}, {"formula": "Na2OsO5", "space_group": "Cc", "share_of_atoms": 0.296, "formation_energy_eV_per_atom": -1.409, "structure_is_from": "Alexandria"}, {"formula": "Na2OsO4", "space_group": "Pba2", "share_of_atoms": 0.259, "formation_energy_eV_per_atom": -1.529, "structure_is_by_analogy": true}], "energy_above_that_mixture_meV_per_atom": -21}, "structure": {"cell": {"a": 5.514, "c": 13.358}, "sites": [["Na", "3a", 0.2721, 0, "1/3"], ["Na", "6c", 0.0964, 0.3843, 0.919], ["Os", "3b", 0.3903, 0, "5/6"], ["O", "3b", 0.7084, 0, "5/6"], ["O", "6c", 0.1622, 0.8395, 0.9403], ["O", "6c", 0.1712, 0.6601, 0.7688]], "relaxed_in": "r²SCAN", "before_relaxation": {"source": "a calculated one from the Materials Project", "space_group": "P3_121", "cell": {"a": 5.505, "c": 13.36}, "sites": [["Na", "3a", 0.2725, 0, "1/3"], ["Na", "6c", 0.0937, 0.3836, 0.919], ["Os", "3b", 0.3901, 0, "5/6"], ["O", "3b", 0.7112, 0, "5/6"], ["O", "6c", 0.1603, 0.8374, 0.9412], ["O", "6c", 0.1684, 0.658, 0.7684]]}}, "notes_on_the_results": {"notes": ["Through its 6 O, Na1 shares faces with 2 Na, edges with 6 Na, and corners with 2 Na (Na–O–Na 143°) and 6 Os. Through its 8 O, Na2 shares faces with 2 Na, edges with 7 Na and 4 Os, and corners with 7 Na. Through its 5 O, Os shares edges with 8 Na, and corners with 6 Na.", "The relaxed crystal is itself among the listed phases, one from the Materials Project, and the Materials Project or the COD lists a sample in its space group.", "Without a U, the gap in r²SCAN of a compound with moments on an open d shell can be several times too narrow."]}, "run_times": {"relaxation_and_ground_state": ["The learned potential PET-MAD, first guess at the structure, which DFT may not use (27 atoms): 17 s on 4 vCPUs (AMD EPYC).", "r²SCAN single point, 2 runs (27 atoms): 18 s (81 k-points, light settings) and 24 s (36 k-points, spin-polarised) on 4 vCPUs (AMD EPYC).", "r²SCAN single point, 13 runs (spin-polarised): from 10 s (27 atoms, 72 k-points, light settings) to 57 s (27 atoms, 196 k-points) on 16 vCPUs (AMD EPYC), summing to 6.3 min.", "r²SCAN relaxation (27 atoms, 81 k-points, spin-polarised, 6 steps): 24 s on 16 vCPUs (AMD EPYC).", "r²SCAN single point with band energies, 3 runs (54 atoms, spin-polarised): from 41 s (25 k-points, bands at 12 k-points) to 3.6 min (98 k-points, bands at 52 k-points) on 16 vCPUs, summing to 7.2 min.", "r²SCAN+SOC single point with band energies (54 atoms, 25 k-points, bands at 12 k-points): 8.8 min on 16 vCPUs (AMD EPYC).", "Together these used 6.1 vCPU-hours."]}}